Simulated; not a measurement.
{"series": "Capture at the levels of Sn_Hf–Y_Hf in monoclinic HfO₂", "what_changes": "the charge", "about": "These values are gathered from the members' own records, and the series may have further members that aren't given here. A pair of members is compared in the methods that have both. The methods disagree on it if two put it in opposite orders, each by more than any stated margin, and it's otherwise too close to tell if one is within that margin. Signs are counted likewise. A percentage is null where the mean size is within the margin. Agreement between methods doesn't show that they're right.", "quantities": [{"quantity": "the level above the valence band, in eV", "methods_and_checks": ["DFT, in supercells of 120 to 224 sites, with the screened hybrid HSE06, r²SCAN with 1/ε∞ of exact exchange (DD-r²SCAN), the middle-range hybrid HISS and plain r²SCAN. Each has its own band edges and its own curves, along the line between the two charges' minima. A small v is a vacancy. HSE06's levels passed their lab check, missing 55 measured ones, mostly in Si, Ge and GaN, by 0.13 eV on average (10% of the gap), while HISS's and r²SCAN's failed it. HSE06's differences within a host missed by 0.14 eV, nearly their own mean size, its only three in oxides were about 0.4 eV too shallow, and no gate oxide or silicon nitride was checked."], "members": [{"member": "(+1/0)", "note": "Its own record has further notes.", "HSE06": 0.26, "DD-r²SCAN": 0.75, "HISS": 0.78}, {"member": "(0/-1)", "HSE06": 0.65, "DD-r²SCAN": 1.11, "HISS": 1.11, "r²SCAN": 0.05}, {"member": "(-1/-2)", "note": "-2 is never the stable charge. Its own record has further notes.", "HSE06": 5.06, "DD-r²SCAN": 5.64, "HISS": 5.86, "r²SCAN": 4.27}, {"member": "(-2/-3)", "note": "-2 is never the stable charge. Its own record has further notes.", "HSE06": 4.5, "DD-r²SCAN": 5.04, "HISS": 5.21, "r²SCAN": 3.78}], "agreement": {"margin": 0.03, "all methods": {"on_each_member's_sign": {"agree": 4, "disagree": 0}, "on_each_pair's_order": {"agree": 6, "disagree": 0}}, "DD-r²SCAN against HSE06": {"on_each_member's_sign": {"agree": 4, "disagree": 0}, "on_each_pair's_order": {"agree": 6, "disagree": 0}, "mean_difference": 0.518, "mean_absolute_difference_as_percent_of_the_mean_size": 19.8, "mean_absolute_difference_in_changes_between_members_as_percent_of_their_mean_size": 2.2}, "HISS against HSE06": {"on_each_member's_sign": {"agree": 4, "disagree": 0}, "on_each_pair's_order": {"agree": 6, "disagree": 0}, "mean_difference": 0.623, "mean_absolute_difference_as_percent_of_the_mean_size": 23.8, "mean_absolute_difference_in_changes_between_members_as_percent_of_their_mean_size": 6.6}, "r²SCAN against HSE06": {"on_each_member's_sign": {"disagree": 0}, "on_each_pair's_order": {"disagree": 0}, "mean_difference": -0.703, "mean_absolute_difference_as_percent_of_the_mean_size": 20.7, "mean_absolute_difference_in_changes_between_members_as_percent_of_their_mean_size": 4.3}}}, {"quantity": "the mean of the two charges' relaxation energies, in eV", "methods_and_checks": ["DFT, in supercells of 120 to 224 sites, with the screened hybrid HSE06, r²SCAN with 1/ε∞ of exact exchange (DD-r²SCAN), the middle-range hybrid HISS and plain r²SCAN. Each has its own band edges and its own curves, along the line between the two charges' minima. A small v is a vacancy. These missed their lab check: 20 in HSE06, mostly in GaN, were too large by 0.17 eV on average (53% of their mean), as an offset and not a factor, though changes within a host were good to 28%."], "members": [{"member": "(+1/0)", "note": "Its own record has further notes. HSE06's, DD-r²SCAN's and HISS's rest on an extended curve.", "HSE06": 1.11, "DD-r²SCAN": 1.19, "HISS": 1.37}, {"member": "(0/-1)", "note": "HSE06's, DD-r²SCAN's and r²SCAN's rest on an extended curve.", "HSE06": 1.25, "DD-r²SCAN": 1.28, "HISS": 1.36}, {"member": "(-1/-2)", "note": "-2 is never the stable charge. Its own record has further notes. HSE06's, DD-r²SCAN's, HISS's and r²SCAN's rest on an extended curve.", "HSE06": 1.25, "DD-r²SCAN": 1.35, "HISS": 1.44, "r²SCAN": 1.12}, {"member": "(-2/-3)", "note": "-2 is never the stable charge. Its own record has further notes.", "HSE06": 1.16, "DD-r²SCAN": 1.22, "HISS": 1.28, "r²SCAN": 1.06}]}, {"quantity": "the classical barrier to capturing an electron, in eV, where the level is in the gap and the curves give one under 2.5", "methods_and_checks": ["DFT, in supercells of 120 to 224 sites, with the screened hybrid HSE06, r²SCAN with 1/ε∞ of exact exchange (DD-r²SCAN), the middle-range hybrid HISS and plain r²SCAN. Each has its own band edges and its own curves, along the line between the two charges' minima. A small v is a vacancy. These missed their lab check: half of 16 in HSE06 were 0.12 to 2.3 eV where the measured activation energy is under 0.09, so a high one doesn't show that the real capture is slow."], "members": [{"member": "(+1/0)", "note": "Its own record has further notes. HSE06's is over 2.5."}, {"member": "(0/-1)"}, {"member": "(-1/-2)", "note": "-2 is never the stable charge. Its own record has further notes. HSE06's, DD-r²SCAN's, HISS's and r²SCAN's rest on an extended curve.", "HSE06": 0.06, "DD-r²SCAN": 0.02, "HISS": 0.08}, {"member": "(-2/-3)", "note": "-2 is never the stable charge. Its own record has further notes.", "HSE06": 0.0, "DD-r²SCAN": 0.03, "HISS": 0.0, "r²SCAN": 0.01}]}, {"quantity": "the classical barrier to capturing a hole, in eV, where the level is in the gap and the curves give one under 2.5", "methods_and_checks": ["DFT, in supercells of 120 to 224 sites, with the screened hybrid HSE06, r²SCAN with 1/ε∞ of exact exchange (DD-r²SCAN), the middle-range hybrid HISS and plain r²SCAN. Each has its own band edges and its own curves, along the line between the two charges' minima. A small v is a vacancy. These missed their lab check: half of 16 in HSE06 were 0.12 to 2.3 eV where the measured activation energy is under 0.09, so a high one doesn't show that the real capture is slow."], "members": [{"member": "(+1/0)", "note": "Its own record has further notes. HSE06's, DD-r²SCAN's and HISS's rest on an extended curve.", "DD-r²SCAN": 0.03, "HISS": 0.06}, {"member": "(0/-1)", "note": "HSE06's, DD-r²SCAN's and r²SCAN's rest on an extended curve.", "HSE06": 0.05, "DD-r²SCAN": 0.0, "HISS": 0.01}, {"member": "(-1/-2)", "note": "-2 is never the stable charge. Its own record has further notes. HSE06's is over 2.5."}, {"member": "(-2/-3)", "note": "-2 is never the stable charge. Its own record has further notes. HSE06's is over 2.5."}]}]}